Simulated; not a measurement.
{"series": "Mo adatoms on Cu(100), under strain", "what_changes": "the biaxial strain", "about": "These values are gathered from the members' own records, and the series may have further members that aren't given here. A pair of members is compared in the methods that have both. The methods disagree on it if two put it in opposite orders, each by more than any stated margin, and it's otherwise too close to tell if one is within that margin. Signs are counted likewise. A percentage is null where the mean size is within the margin. Agreement between methods doesn't show that they're right.", "quantities": [{"quantity": "barrier for hopping, in the easiest direction, in eV", "methods_and_checks": [{"for": ["3% of biaxial compression", "1.5% of biaxial compression", "1.5% of biaxial tension", "3% of biaxial tension"], "about": "Plane-wave PAW in the DFT code. Sites and paths were searched on a learned potential that was corrected to each member's first method, and were converged in every semilocal one, while any hybrid's values are single points. A barrier for hopping is the highest saddle on the lowest route that was found from the adatom's lowest site to a copy of it, less that site's energy. On flat faces, mostly of metals, r²SCAN+rVV10's barriers have a median error of 26% against 87 measurements, which misses our mark of 20%. No strained, capped, alloyed or partly covered metal was among them."}, {"for": ["no strain"], "about": "Plane-wave PAW in the DFT code. Sites and paths were searched on a learned potential that was corrected to each member's first method, and were converged in every semilocal one, while any hybrid's values are single points. A barrier for hopping is the highest saddle on the lowest route that was found from the adatom's lowest site to a copy of it, less that site's energy. On flat faces, mostly of metals, r²SCAN+rVV10's barriers have a median error of 26% against 87 measurements, which misses our mark of 20%."}], "members": [{"member": "3% of biaxial compression", "r²SCAN+rVV10": 0.374, "PBEsol": 0.504, "RPBE": 0.393}, {"member": "1.5% of biaxial compression", "r²SCAN+rVV10": 0.398, "PBEsol": 0.541, "RPBE": 0.419}, {"member": "no strain", "r²SCAN+rVV10": 0.429, "PBEsol": 0.58, "RPBE": 0.447}, {"member": "1.5% of biaxial tension", "r²SCAN+rVV10": 0.457, "PBEsol": 0.613, "RPBE": 0.474}, {"member": "3% of biaxial tension", "r²SCAN+rVV10": 0.485, "PBEsol": 0.639, "RPBE": 0.496}], "agreement": {"margin": 0.02, "all methods": {"on_each_member's_sign": {"agree": 5, "disagree": 0}, "on_each_pair's_order": {"agree": 10, "disagree": 0}}, "PBEsol against r²SCAN+rVV10": {"on_each_member's_sign": {"agree": 5, "disagree": 0}, "on_each_pair's_order": {"agree": 10, "disagree": 0}, "mean_difference": 0.147, "mean_absolute_difference_as_percent_of_the_mean_size": 34.3, "mean_absolute_difference_in_changes_between_members_as_percent_of_their_mean_size": 22.4}, "RPBE against r²SCAN+rVV10": {"on_each_member's_sign": {"agree": 5, "disagree": 0}, "on_each_pair's_order": {"agree": 10, "disagree": 0}, "mean_difference": 0.0172, "mean_absolute_difference_as_percent_of_the_mean_size": 4.0, "mean_absolute_difference_in_changes_between_members_as_percent_of_their_mean_size": 7.8}}}, {"quantity": "adsorption energy, in eV", "methods_and_checks": ["Plane-wave PAW in the DFT code. Sites and paths were searched on a learned potential that was corrected to each member's first method, and were converged in every semilocal one, while any hybrid's values are single points. An adsorption energy is from the clean slab and the free atom, and is negative where the atom binds. Against 26 measured adsorption energies of metal atoms, nearly all on metals, r²SCAN+rVV10's median error is 26% (0.53 eV; always guessing the measured median gives 15%), and it binds too strongly in 21. That misses our mark of 10%."], "members": [{"member": "3% of biaxial compression", "r²SCAN+rVV10": -2.673, "PBEsol": -3.129, "RPBE": -2.187}, {"member": "1.5% of biaxial compression", "r²SCAN+rVV10": -2.679, "PBEsol": -3.147, "RPBE": -2.167}, {"member": "no strain", "r²SCAN+rVV10": -2.67, "PBEsol": -3.159, "RPBE": -2.176}, {"member": "1.5% of biaxial tension", "r²SCAN+rVV10": -2.699, "PBEsol": -3.201, "RPBE": -2.209}, {"member": "3% of biaxial tension", "r²SCAN+rVV10": -2.707, "PBEsol": -3.225, "RPBE": -2.229}], "agreement": {"margin": 0.02, "all methods": {"on_each_member's_sign": {"agree": 5, "disagree": 0}, "on_each_pair's_order": {"agree": 5, "disagree": 0, "too_close_to_tell": 5}}, "PBEsol against r²SCAN+rVV10": {"on_each_member's_sign": {"agree": 5, "disagree": 0}, "on_each_pair's_order": {"agree": 5, "disagree": 0, "too_close_to_tell": 5}, "mean_difference": -0.487, "mean_absolute_difference_as_percent_of_the_mean_size": 18.1, "mean_absolute_difference_in_changes_between_members_as_percent_of_their_mean_size": null}, "RPBE against r²SCAN+rVV10": {"on_each_member's_sign": {"agree": 5, "disagree": 0}, "on_each_pair's_order": {"agree": 5, "disagree": 0, "too_close_to_tell": 5}, "mean_difference": 0.492, "mean_absolute_difference_as_percent_of_the_mean_size": 18.3, "mean_absolute_difference_in_changes_between_members_as_percent_of_their_mean_size": null}}}, {"quantity": "barrier for exchange with a surface atom, in eV", "methods_and_checks": [{"for": ["no strain"], "about": "Plane-wave PAW in the DFT code. Sites and paths were searched on a learned potential that was corrected to each member's first method, and were converged in every semilocal one, while any hybrid's values are single points. In an exchange the adatom takes a surface atom's place, and that atom becomes the adatom. On flat faces, mostly of metals, r²SCAN+rVV10's barriers have a median error of 26% against 87 measurements, which misses our mark of 20%."}, {"for": ["1.5% of biaxial tension", "3% of biaxial tension"], "about": "Plane-wave PAW in the DFT code. Sites and paths were searched on a learned potential that was corrected to each member's first method, and were converged in every semilocal one, while any hybrid's values are single points. In an exchange the adatom takes a surface atom's place, and that atom becomes the adatom. On flat faces, mostly of metals, r²SCAN+rVV10's barriers have a median error of 26% against 87 measurements, which misses our mark of 20%. No strained, capped, alloyed or partly covered metal was among them."}], "members": [{"member": "no strain", "r²SCAN+rVV10": 0.941, "PBEsol": 0.758, "RPBE": 0.703}, {"member": "1.5% of biaxial tension", "r²SCAN+rVV10": 0.774, "PBEsol": 0.564, "RPBE": 0.558}, {"member": "3% of biaxial tension", "r²SCAN+rVV10": 0.612, "PBEsol": 0.382, "RPBE": 0.417}], "agreement": {"margin": 0.02, "all methods": {"on_each_member's_sign": {"agree": 3, "disagree": 0}, "on_each_pair's_order": {"agree": 3, "disagree": 0}}, "PBEsol against r²SCAN+rVV10": {"on_each_member's_sign": {"agree": 3, "disagree": 0}, "on_each_pair's_order": {"agree": 3, "disagree": 0}, "mean_difference": -0.208, "mean_absolute_difference_as_percent_of_the_mean_size": 26.8, "mean_absolute_difference_in_changes_between_members_as_percent_of_their_mean_size": 14.3}, "RPBE against r²SCAN+rVV10": {"on_each_member's_sign": {"agree": 3, "disagree": 0}, "on_each_pair's_order": {"agree": 3, "disagree": 0}, "mean_difference": -0.216, "mean_absolute_difference_as_percent_of_the_mean_size": 27.9, "mean_absolute_difference_in_changes_between_members_as_percent_of_their_mean_size": 13.1}}}]}